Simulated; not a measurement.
{"step": "Mo((CH3)3CN)2(N(CH3)2)2* → Mo((CH3)3CN)2(N(CH3)2)* + N(CH3)2*", "covered_by": "O*, 16 in the cell, or 9.1 a nm²", "face": "Mo(110)", "about": "Part of a network of reactions for the thermal atomic layer deposition of Mo on itself. The slab was cut from the crystal at rev-vdW-DF2's lattice (a = 3.149 Å), and is 6.7 Å thick, with its lowest 50% of atoms held. In rev-vdW-DF2's tests of this slab with Cl, CO and an adatom, a finer k-mesh than the energies' moved an energy of adsorption by up to 0.03 eV (1.5%), a wider cell (where the site was the same) by 0.02 eV (0.8%), and more held layers by 0.02 eV (0.9%), where the percentages are of those energies' mean size. ", "method": "Plane-wave PAW DFT in our DFT code. rev-vdW-DF2 made the structures and vibrations, from starts that learned potentials proposed, and r²SCAN+rVV10, optB88-vdW and RPBE are single points on those structures. optB88-vdW is close kin to rev-vdW-DF2, so their agreement shows little. RPBE has no dispersion, so it binds large fragments too weakly, to the slab and to each other. A star marks what is adsorbed. Energies are electronic, with no zero-point energy unless they say so. PET-MAD ran with D3 dispersion. The slab is Mo100, with its lowest 50 atoms held, in a cell of 1.75 nm² by 27.5 Å, with a dipole correction. Its k-mesh is 2×2 shifted for structures and 3×3 for energies, which are extrapolated from a Gaussian smearing of 0.2 eV. Each energy had a search for lower electronic states. rev-vdW-DF2's also tested for a magnet, and the other methods have spin only where it found one. In a bond or a structure the slab's atoms are marked (s) and the layer's (l), and z is from the slab's highest atom under the layer alone. Atoms count as bonded within 1.22 times the sum of their covalent radii plus 0.1 Å, and hollows of different stacking aren't told apart. Wavenumbers are with the slab held still, so by the reduced mass the stretch of a bond to one of its atoms is too low, by up to about half where that atom is much the lighter. The layer is held still too, so the stretch of a heavy atom's bond to one of its light atoms can be several times too low. The layer's copies are spectators, and whatever the equation names is added to them. Every structure has that same count, which stay whole on the slab but are arranged anew, and its energy is taken against the layer alone, as its own search arranged it, which needn't be the lowest way. What is added can squeeze the spectators into the rest of a small cell, which can cost more than on a wide face at this coverage. Only a metal atom that is added, bare or in a complex, may bond to spectators, and not if one of its ligands is their like. Any other bond to one counts as another species, and so as another step. Whether such a layer would form, or last at a process's temperature, isn't tested here. Each reactant and product is at its lowest found, in a cell of its own with the whole layer. But Mo((CH3)3CN)2(N(CH3)2)2* was sought by landing the free molecule, so a lower form may lie behind a barrier. A path may pass through such a form, and the values still count from the given one.", "the_layer_alone_in_rev-vdW-DF2": {"copies_by_their_bonds": {"O to 3 Mo": 15, "O to 4 Mo": 1}}, "search": "The learned potential PET-MAD began 18 scans and 40 guesses with the bonds half made, tried tops in 64 further arrangements of the spectators, and refined the lowest. DFT tried 3 of its lowest paths, and a lower one may exist. Moves between sites, of the spectators too, are taken to be faster than the step.", "known_errors": ["Against 15 barriers of small molecules on Ru, Rh, Ir and NiAl, derived from measurements (three are those of functionals that match molecular beams, one of them RPBE), the mean absolute error was 0.41 eV (46% of the mean size) in rev-vdW-DF2, 0.50 (55%) in r²SCAN+rVV10, 0.35 (39%) in optB88-vdW and 0.16 (18%) in RPBE. On average rev-vdW-DF2 put the 7 from the gas 0.56 eV (77%) too low, the 5 splittings on the surface 0.29 eV (31%) too low and the 3 recombinations 0.28 eV (22%) too high. In rev-vdW-DF2, 29 differences between them of over 0.2 eV (0.87 on average) were 58% off, and 86% had the right sign. So rev-vdW-DF2 missed our pass mark (0.2 eV and 25%, with differences under 50% off and 85% right in sign). RPBE met it. Trends between faces are barely tested. No measured case had a halogen, a precursor or a large ligand, or was on Mo or a silicide.", "In all 26 whole reactions that were checked against tabulated enthalpies (of metal halides, carbonyls and RuO₄), all four methods put the way from the gaseous precursor to the film too far uphill, by a mean 1.6 to 1.9 eV a molecule (47% to 57% of the mean size). Their spread doesn't show this error, and how it's shared among the steps is unknown.", "That check is of clean faces. Among spectators only two values were checked, water's binding among O on Ru and CO's barrier to burning among O on Rh (with 0.44 of a layer, against the measured 0.5), and the mean absolute error was 0.18 eV (20% of the mean size) in rev-vdW-DF2, 0.33 (37%) in r²SCAN+rVV10, 0.18 (21%) in optB88-vdW and 0.27 (30%) in RPBE. These are too few for a pass.", "A lower arrangement may exist. A fragment that is no step's reactant has seldom had such a start.", "Of 161 random states and tops on covered faces, a search twice as long from another seed found one lower by over 0.1 eV for 29 (18%), by 1.12 eV at most, and only a higher one for 25. It found one for 1 of the 2 that had none.", "In 14 random cases with no spin in the narrower cells, VASP's r²SCAN+rVV10 gave the saddles' heights over their two ends within 0.008 eV of this program's on average (1.0% of their mean size), and 0.04 eV at worst."], "outcome": "The top is a saddle that was converged on DFT's forces, with a negative curvature along its mode. DFT relaxations from its two sides gave the structures before and after it. Those could stop at 0.05 eV/Å, so either may be a shelf and no true minimum.", "top_above_the_reactants_eV": {"covered": {"rev-vdW-DF2": 0.28, "r²SCAN+rVV10": 0.33, "optB88-vdW": 0.25, "RPBE": -0.48, "range": "0.81 eV, 242% of their mean size (0.08 eV without RPBE)"}, "clean": {"rev-vdW-DF2": 0.71, "r²SCAN+rVV10": 0.74, "optB88-vdW": 0.68, "RPBE": 0.64}}, "top_above_the_free_molecule_eV": {"covered": {"rev-vdW-DF2": -2.71, "r²SCAN+rVV10": -3.2, "optB88-vdW": -2.81, "RPBE": 1.4, "range": "4.60 eV, 182% of their mean size (0.49 eV without RPBE)", "signs": "differ, but only by RPBE's"}, "clean": {"rev-vdW-DF2": -3.97, "r²SCAN+rVV10": -4.54, "optB88-vdW": -4.01, "RPBE": 0.21}}, "rise_of_the_top_from_the_clean_face_eV": {"rev-vdW-DF2": 1.26, "r²SCAN+rVV10": 1.34, "optB88-vdW": 1.2, "RPBE": 1.19, "range": "0.15 eV, 12% of their mean size (0.14 eV without RPBE)", "signs": "agree"}, "entrance": "PET-MAD pressed the molecule through the layer onto the slab and lifted it off in several ways, and DFT relaxed only the highest point of the lowest one or two, with the height of its centre held and springs that keep its bonds from stretching far, which can raise it. A point whose layer then moved by over 0.8 Å is passed over, so the easiest way in may be lower. It lay 3.5 Å from the slab, and at -0.67 eV against the free molecule in rev-vdW-DF2. So no clear barrier over the gas was seen, but the potential may hide one further in. The layer moved by up to 0.5 Å in that relaxation, so a point further in may lie higher.", "rates": {"about": "By transition-state theory, at kT/h over the highest in free energy of the top and the two sides, with no tunnelling, diffusion or count of equivalent paths. Where two fragments meet, a constant is per site, and is to be multiplied by both coverages. The adsorbate's atoms vibrate harmonically on a rigid slab, with imaginary modes and those under 50 cm⁻¹ raised to that, which understates the entropy of what is loosely bound. They leave out the layer's own vibrations and the entropy of its arrangements. The products apart have no energy here, so no rise to them is counted.", "°C": [200, 300, 400], "forward": {"rev-vdW-DF2_zero_point_change_to_the_top_eV": -0.02, "rev-vdW-DF2_prefactor_over_the_top_at_300_°C_per_s": "3.5e+13", "log10_rate_constant_per_s": {"rev-vdW-DF2": [10.8, 11.3, 11.7], "r²SCAN+rVV10": [10.2, 10.9, 11.3], "optB88-vdW": [11.1, 11.6, 11.9], "RPBE": [13.0, 13.1, 13.1], "range": [2.8, 2.2, 1.8], "range_without_RPBE": [0.9, 0.7, 0.6]}}, "from_the_gas": {"about": "Of an ideal gas that is trapped at every collision, and then either leaves or takes this step, on 15 sites a nm². It assumes a free way to where the path begins, which may be a ready hole in the layer, so the real chance may be orders of magnitude lower.", "collisions_per_site_and_s_at_10_Pa": [4500.0, 4100.0, 3700.0], "log10_chance_per_collision_if_the_way_in_is_free": {"rev-vdW-DF2": [0.0, 0.0, 0.0], "r²SCAN+rVV10": [0.0, 0.0, 0.0], "optB88-vdW": [0.0, 0.0, 0.0], "RPBE": [-33.8, -30.0, -27.3], "range": [33.8, 30.0, 27.3], "range_without_RPBE": [0.0, 0.0, 0.0]}}}, "in_rev-vdW-DF2": {"apart": {"Mo((CH3)3CN)2(N(CH3)2)2*": "Mo to 4 Mo; N to 1 Mo (×4); C to 1 Mo"}, "along_the_path": {"before": {"eV_against_the_top_on_the_structures_mesh": -0.19, "parting_Mo1–N43_Å": 2.11, "bonded": "Mo to 3 Mo; N to 1 Mo (×3)"}, "top": {"eV_against_the_top_on_the_structures_mesh": 0.0, "parting_Mo1–N43_Å": 2.77, "bonded": "Mo to 3 Mo; N to 1 Mo (×2); N to 2 Mo"}, "after": {"eV_against_the_top_on_the_structures_mesh": -0.01, "parting_Mo1–N43_Å": 3.04, "bonded": "Mo to 3 Mo; N to 1 Mo (×2); N to 2 Mo"}}, "at_the_top": {"bonds_to_the_slab_Å": {"Mo1–Mo(s)": [2.78, 2.94, 2.96], "N29–Mo(s)": [2.15], "N34–Mo(s)": [2.24], "N43–Mo(s)": [2.2, 2.35]}, "own_bonds_Å": {"C2–C6": 1.54, "C6–C7": 1.54, "C6–C11": 1.55, "Mo1–N15": 1.8, "C6–N15": 1.46, "C16–C20": 1.54, "C20–C21": 1.54, "C20–C25": 1.52, "Mo1–N29": 1.89, "C20–N29": 1.5, "Mo1–N34": 2.09, "C30–N34": 1.48, "N34–C35": 1.48, "C39–N43": 1.48, "N43–C44": 1.49}, "bader_charge_e": -0.38, "bader_charges_e": {"Mo1": 1.6, "C2": 0.03, "C6": 0.36, "C7": 0.03, "C11": 0.02, "N15": -1.02, "C16": 0.01, "C20": 0.32, "C21": 0.02, "C25": 0.01, "N29": -1.07, "C30": 0.28, "N34": -1.08, "C35": 0.27, "C39": 0.26, "N43": -1.09, "C44": 0.24}, "work_function_eV": {"the_layer_alone": 5.62, "with_it": 4.3}, "wavenumbers_cm-1": "29 48 60 72 83 94 109 111 131 134 151 165 181 195 197 208 216 223 232 238 249 254 257 270 272 278 290 293 296 303 314 320 335 350 361 368 372 378 384 395 475 480 497 511 517 525 537 548 603 779 786 858 888 891 893 894 899 903 928 931 976 984 991 1002 1007 1013 1052 1056 1058 1069 1085 1098 1114 1133 1162 1163 1173 1176 1180 1188 1211 1308 1335 1339 1344 1361 1371 1372 1374 1386 1397 1400 1402 1402 1418 1421 1426 1426 1429 1435 1436 1440 1440 1444 1445 1448 1453 1455 1463 1468 1471 2846 2885 2896 2914 2944 2945 2946 2947 2951 2952 2957 2966 2968 2969 2991 2996 3010 3013 3015 3017 3023 3034 3036 3040 3045 3046 3068 3070 3076 3098", "to_the_nearest_spectators_Å": ["H42–O(l) 2.07", "H38–O(l) 2.21", "H40–O(l) 2.24"], "structure_Å": "Mo1 0.00 0.00 2.31; C2 -2.09 -1.30 5.54; H3 -2.23 -1.71 6.56; H4 -2.80 -0.47 5.43; H5 -2.36 -2.08 4.82; C6 -0.63 -0.82 5.39; C7 -0.44 0.44 6.26; H8 -0.76 0.23 7.29; H9 -1.06 1.27 5.88; H10 0.61 0.76 6.27; C11 0.31 -1.92 5.95; H12 1.36 -1.65 5.81; H13 0.12 -2.89 5.48; H14 0.12 -2.03 7.03; N15 -0.28 -0.50 4.01; C16 2.86 0.43 4.08; H17 3.53 0.78 4.88; H18 2.02 -0.09 4.53; H19 3.42 -0.26 3.44; C20 2.38 1.65 3.27; C21 1.62 2.65 4.15; H22 1.36 3.55 3.57; H23 2.27 2.97 4.98; H24 0.72 2.20 4.56; C25 3.62 2.36 2.75; H26 4.26 1.71 2.13; H27 3.36 3.30 2.25; H28 4.27 2.65 3.60; N29 1.46 1.19 2.17; C30 -1.56 2.53 2.88; H31 -1.51 2.33 3.96; H32 -2.45 3.15 2.67; H33 -0.67 3.09 2.58; N34 -1.66 1.25 2.14; C35 -2.87 0.57 2.67; H36 -2.94 -0.47 2.33; H37 -2.83 0.57 3.77; H38 -3.78 1.12 2.38; C39 -0.95 -3.32 2.69; H40 -0.78 -4.40 2.80; H41 -0.88 -2.85 3.68; H42 -1.96 -3.16 2.31; N43 0.08 -2.73 1.81; C44 1.36 -2.82 2.57; H45 2.17 -2.24 2.10; H46 1.69 -3.87 2.65; H47 1.21 -2.43 3.58; Mo(s) -0.43 -1.38 -0.06; Mo(s) -1.30 1.15 -0.06; Mo(s) 1.35 1.32 0.03; Mo(s) 0.46 -3.86 -0.04; O(l) -3.57 -2.98 1.02; O(l) -5.25 2.03 1.00; O(l) 0.11 -5.54 1.09"}}, "notes": ["Where a top lies below the reactants or the products, the barrier is only the rise to the higher of those.", "In RPBE the reactant lies above the free molecule at this structure, so barriers and rates from that state mean little there."], "doubts": ["Some of these results are doubtful; see the notes after them."], "notes_on_the_results": {"doubts": ["On a rigid slab the saddle has no imaginary mode, so its lowest one is left out of the rates."]}, "run_times": ["a search for a fragment's layers with the learned potential PET-MAD (137 atoms): 3,365 s on 16 vCPUs (AMD EPYC).", "anneals by molecular dynamics, and relaxations with a learned potential, and not DFT (116 atoms): 121 s on one shared H100.", "relaxations with a learned potential, and not DFT (116 atoms): 2 s on one shared H100.", "rev-vdW-DF2 relaxation of a slab in our DFT code, 4 runs (116 atoms): 97 to 156 s each on 16 vCPUs (AMD EPYC).", "rev-vdW-DF2 single point on a slab in our DFT code, with a search for lower electronic states, 2 runs (116 atoms): 69 to 389 s each on 16 vCPUs (AMD EPYC).", "a search for a fragment's poses with the learned potential PET-MAD (147 atoms): 1,526 s on 16 vCPUs (AMD EPYC).", "a search for a step's saddles with the learned potential PET-MAD, 2 runs (147 to 163 atoms): 1,237 to 3,103 s each on 16 vCPUs (AMD EPYC).", "a search for a fragment's poses among spectators with the learned potential PET-MAD (163 atoms): 1,954 s on 16 vCPUs (AMD EPYC).", "rev-vdW-DF2 search for a saddle and its ends in our DFT code, with the learned potential PET-MAD choosing the steps (163 atoms): 2,543 s on 16 vCPUs (AMD EPYC).", "a run of our DFT code that needed more memory, 2 runs (116 to 163 atoms): 295 to 315 s each on 16 vCPUs (AMD EPYC).", "rev-vdW-DF2 single point on a slab in our DFT code, with a search for lower electronic states, 2 runs (116 to 163 atoms): 346 to 465 s each on 32 vCPUs (AMD EPYC).", "r²SCAN+rVV10 single point on a slab in our DFT code, with a search for lower electronic states, 2 runs (116 to 163 atoms): 479 to 538 s each on 16 vCPUs (AMD EPYC).", "optB88-vdW single point on a slab in our DFT code, with a search for lower electronic states, 2 runs (116 to 163 atoms): 127 to 237 s each on 16 vCPUs (AMD EPYC).", "RPBE single point on a slab in our DFT code, with a search for lower electronic states, 2 runs (116 to 163 atoms): 114 to 198 s each on 16 vCPUs (AMD EPYC).", "rev-vdW-DF2 force constants of an adsorbate by finite differences in our DFT code, 8 runs (163 atoms): 1,648 to 2,416 s each on 16 vCPUs (AMD EPYC)."]}